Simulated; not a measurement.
{"formula": "CsRbGeBr4", "space_group": "I4mm", "property": "effective masses", "method": {"name": "r²SCAN+rVV10 without spin–orbit coupling or phonons, as the bare bands' conductivity masses, averaged over each edge's carriers at 300 K", "program": "The DFT code and BoltzTraP2 26.3.1", "known_error": "In our tests against HSE06 with spin–orbit coupling, r²SCAN's mean masses were 8% off for the electrons of 12 semiconductors and 13% off for the holes of nine, which were mostly too light."}, "notes": ["A carrier's mass is the harmonic mean over directions.", "The distance to the next band is the least at one k-point, among the states within 0.1 eV of the edge.", "Values are capped at 50 mₑ. A heavier mass is only rough, and the interpolation's noise can make it far too light.", "Coordinates of k are in the reciprocal axes of the conventional cell.", "The remaining notes are on the crystal's structure and ground state.", "The gap of a halide in r²SCAN+rVV10 is typically 25 to 35% too narrow, by our tests."], "structure": {"cell": {"a": 5.434, "c": 17.463}, "sites": [["Cs", "2a", 0, 0, 0], ["Rb", "2a", 0, 0, 0.2811], ["Ge", "2a", 0, 0, 0.6434], ["Br", "2a", 0, 0, 0.4769], ["Br", "2a", 0, 0, 0.7992], ["Br", "4b", 0, 0.5, 0.145]], "relaxed_in": "r²SCAN+rVV10", "starting_structure": "a calculated one from the Alexandria database"}, "values": {"electron_mass_mₑ": 0.25, "electron_masses_by_direction_mₑ": {"in the ab plane": 0.17, "along c": 10}, "electron_density_of_states_mass_mₑ": 0.91, "effective_density_of_conduction_states_at_300_K_per_cm3": 2.2e+19, "conduction_bottom_at": "zone-boundary point k = (0.5, 0.5, 0)", "distance_to_the_next_conduction_band_eV": 0.0, "hole_mass_mₑ": 0.16, "hole_masses_by_direction_mₑ": {"in the ab plane": 0.11, "along c": "over 50"}, "hole_density_of_states_mass_mₑ": 0.61, "effective_density_of_valence_states_at_300_K_per_cm3": 1.2e+19, "valence_top_at": "zone-boundary point k = (0.5, 0.5, 0)", "distance_to_the_next_valence_band_eV": 1.87}, "ground_state": {"method": "r²SCAN+rVV10", "program": "dft", "energy_above_hull_meV_per_atom": 25, "magnetic_order": "none"}, "notes_on_the_results": {"notes": ["Holes, whose edge lies at the zone-boundary point k = (0.5, 0.5, 0): 0.11 mₑ in the ab plane and 1400 along c, with a harmonic mean of 0.16. Their density-of-states mass, with all bands and valleys, is 0.61 mₑ. At the edge's own wavevector, the next band lies 1.96 eV lower. Among the states within 0.1 eV of the edge, that vertical distance falls to about 1.87 eV."]}, "run_times": {"this_property": ["r²SCAN+rVV10 single point with band energies (7 atoms, 36 k-points, bands at 30 k-points): 10 s on 4 vCPUs (Intel Xeon).", "r²SCAN+rVV10 single point with band energies, 5 runs (7 atoms, 36 k-points): from 8 s (bands at 97 k-points) to 25 s (bands at 250 k-points) on 16 vCPUs, summing to 73 s.", "BoltzTraP2, band interpolation and Boltzmann transport (7 atoms, 3 bands, 615 irreducible k-points): 10 s on 4 vCPUs (AMD EPYC).", "Together these used 21 vCPU-minutes."]}}